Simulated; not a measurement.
{"formula": "Hf6CrAl2", "space_group": "P-62m", "property": "electric field gradients and quadrupole couplings", "method": {"name": "r²SCAN", "program": "dft", "known_error": "In our tests on 74 crystals, none a known magnet or with a U, 83 quadrupole couplings lay typically 10% from the measured ones, but small ones can be far off, and in four salts with nearly degenerate d orbitals Fe's Mössbauer splittings were mostly 1.6 to 3 times too large."}, "notes": ["The gradients are for atoms at rest. Vzz is the tensor's principal value of largest size. A coupling is the size of eQVzz/h, for the isotope's tabulated quadrupole moment Q (Stone, IAEA, INDC(NDS)-0833, 2021). A site's number counts its element's sites in the structure's order.", "Spin–orbit coupling is left out, which can move the gradients at and beside Hf. In our tests it moved some heavy elements' by next to nothing, and Bi's in Bi₂Se₃ by over half.", "The remaining notes are on the crystal's structure and ground state.", "r²SCAN puts the magnetic metals Cr, Fe and Co too low in energy beside many of their compounds, so one that has been made can seem unstable, most of all where that element is among its competing phases.", "r²SCAN can give a metal moments that are too large, or that the real one lacks, and can choose the wrong order."], "caution": "Some of these results are doubtful; see the notes after them.", "structure": {"cell": {"a": 7.873, "c": 3.356}, "sites": [["Hf", "3f", 0.3892, 0, 0], ["Hf", "3g", 0.7368, 0, 0.5], ["Cr", "1a", 0, 0, 0], ["Al", "2d", "1/3", "2/3", 0.5]], "relaxed_in": "r²SCAN", "starting_structure": "a calculated one from the Alexandria database"}, "values": {"sites": {"Hf1": {"Vzz_1e21_V_per_m2": 19.0, "asymmetry": 0.92, "isotope": "177Hf", "quadrupole_coupling_size_MHz": 1546, "highest_NQR_line_MHz": 301}, "Hf2": {"Vzz_1e21_V_per_m2": 3.38, "asymmetry": 0.45, "isotope": "177Hf", "quadrupole_coupling_size_MHz": 275, "highest_NQR_line_MHz": 57.8}, "Cr": {"Vzz_1e21_V_per_m2": 4.96, "asymmetry": 0.07, "isotope": "53Cr", "quadrupole_coupling_size_MHz": 18.0, "highest_NQR_line_MHz": 9.01}, "Al": {"Vzz_1e21_V_per_m2": 3.15, "asymmetry": 0.01, "Vzz_axis": "along c", "isotope": "27Al", "quadrupole_coupling_size_MHz": 11.2, "highest_NQR_line_MHz": 3.35}}}, "ground_state": {"method": "r²SCAN", "program": "dft", "energy_above_hull_meV_per_atom": 57, "magnetic_order": "antiferromagnetic"}, "notes_on_the_results": {"notes": ["By Löwdin's projections, Al's p orbital along the axis of Vzz holds 0.72 electrons, and the two across it 0.92 each on average. These counts move charge from anions to cations, so they compare only between sites with like neighbours, and to about 0.03 electron. In our tests such counts followed large changes of a gradient, but not always those of about 10%.", "At Hf1, Hf2 and Cr, a coarser mesh of k-points may change the gradient by up to a quarter, or by 0.04 × 10²¹ V/m² where it is small.", "The gradients are those of the magnetic state, whose order, uneven filling of the orbitals or slight distortion can give a site a gradient or an asymmetry that the structure's symmetry forbids. Where it makes a site's atoms differ, the largest is given. Vzz runs from −18.9 to +19.0 at Hf1 and from −2.87 to +3.38 at Hf2. An NQR line leaves out the hyperfine field of that order, which would split it.", "Where the asymmetry is near 1, Vzz's sign and axis say little."]}, "run_times": {"this_property": ["r²SCAN single point with electric field gradients, 2 runs (18 atoms, spin-polarised): 2.1 min (256 k-points) and 6.9 min (576 k-points) on 16 vCPUs (Intel Xeon).", "r²SCAN single point (18 atoms, 256 k-points, spin-polarised): 3.1 min on 16 vCPUs (Intel Xeon).", "Together these used 3.2 vCPU-hours."]}}